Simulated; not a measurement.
{"material": "amorphous Hf₅₅Zr₂₆Ti₁₉ oxide", "nominal_atomic_percent": {"Hf": 18.33, "O": 66.67, "Ti": 6.33, "Zr": 8.67}, "how_its_cells_were_made": "The learned potential PET-MAD-S 1.6 cooled 6 melts of about 100 atoms (starting temperature 4200 to 4500 K) at 92 to 300 K/ps, with its pressure corrected to DFT's, to 45% of their starting temperature, and then to 300 K in a few ps. VASP, in r²SCAN+rVV10 without spin, then relaxed each glass's atoms and volume at 0 K. Springs kept the hot anions from pairing. So fast a quench leaves more disorder than a real glass has, and the composition may really crystallise or unmix.", "cells": 6, "density": {"method": "The volume that VASP's r²SCAN+rVV10 gave after the learned potential's quench.", "known_error": "It was 4% from the measured density (root mean square) in 45 oxide glasses and dense films.", "g_per_cm3": 7.47}, "thermal_conductivity": {"method": "Calculated by the harmonic theory of Allen and Feldman, in r²SCAN+rVV10 without spin, by our plane-wave PAW DFT code. That relaxed each cell's atoms again at its volume, to 0.003 eV/Å, and found its force constants by perturbation theory, at 500 eV and Γ. They were interpolated to 4×4×4 wavevectors, with the long-ranged forces of the Born charges. A mode's diffusivity sums its couplings to the others by the heat flux, and we gave that sum's delta function a Gaussian's standard deviation of 1.1 to 1.2 meV, which is four spacings of the lower half of the modes. The modes have Bose–Einstein statistics, and the structure is frozen at every temperature. Anharmonicity, the long free paths of sound waves, any electrons' heat and a film's interfaces are left out.", "known_error": "It usually reads low, and it failed its check on films. For about 55 bulk oxide glasses at room temperature, it gave a median 0.8 of the measured value, and 0.65 to 1.1 for eight in ten. About a quarter of those were measured as diffusivities, which we multiplied by our own heat capacities. For 19 oxide and nitride films the median was 0.8 too, but that range was 0.5 to 1.6, and it predicted the changes between one laboratory's films no better than assuming none. In–Zn and In–Ga–Zn oxides read 0.45 to 0.75, and no oxide of Hf or Zr could be checked. Other temperatures are nearly unchecked, and the cold values can be much lower still, as Si₃N₄'s was at 100 K.", "numerical_tests": "In tests on three to fourteen oxide cells each, other k-points, a higher cutoff or HSE06 moved the value at 300 K by under 2%. Twice the atoms moved Al₂O₃'s by 2%, and SiO₂'s by −1 ± 8%. VASP's force constants, with our own sum, agreed within 3% in two cells.", "cautions": ["Some of these results are doubtful; see the notes after them."], "at_300_k_w_per_m_k": 0.903, "its_standard_error_over_the_cells": 0.01, "by_cell_at_300_k_w_per_m_k": {"1": 0.95, "2": 0.894, "3": 0.914, "4": 0.855, "5": 0.886, "6": 0.917}, "thermal_diffusivity_at_300_k_mm2_per_s": 0.35, "by_temperature_w_per_m_k": {"100 K": 0.419, "150 K": 0.596, "200 K": 0.732, "250 K": 0.831, "300 K": 0.903, "400 K": 0.992, "500 K": 1.04, "600 K": 1.07}, "notes_on_the_results": {"cautions": ["In cell 5, some interpolated modes away from Γ are imaginary, and are left out."]}}, "minimum_thermal_conductivity": {"method": "Cahill and Pohl's formula, for comparison, with the speeds of sound from Voigt's averages of VASP's r²SCAN+rVV10 elastic constants. For those a learned potential proposed how the ions follow a strain.", "known_error": "For about 75 oxides and nitrides, the value at 300 K was a median 1.0 times the measured one, and 0.7 to 1.6 for eight in ten. Such cells' Young's moduli average about a fifth under the measured ones, so the speeds are probably a tenth low.", "longitudinal_and_transverse_speeds_km_per_s": [5.12, 2.65], "at_300_k_w_per_m_k": 0.98, "at_high_temperature_w_per_m_k": 1.1}, "thermodynamics": {"method": "Our harmonic sums over the same r²SCAN+rVV10 modes of our DFT code, at constant volume.", "known_error": "They weren't checked against measurements. They leave out anharmonicity, expansion, the glass transition and the configurational entropy.", "heat_capacity_j_per_g_k": {"100 K": 0.137, "150 K": 0.21, "200 K": 0.269, "250 K": 0.313, "300 K": 0.345, "400 K": 0.386, "500 K": 0.409, "600 K": 0.423}, "vibrational_entropy_at_300_k_j_per_k_and_mole_of_atoms": 19.2, "zero_point_energy_mev_per_atom": 69.3}, "vibrations": {"method": "Our sums over the same harmonic r²SCAN+rVV10 modes and Allen–Feldman diffusivities of our DFT code, with the cells pooled. A participation ratio is 1 where all atoms share a mode's energy equally.", "known_error": "They weren't checked against measurements. In four cells of various glasses, VASP's wavenumbers agreed within about 5 cm⁻¹ (root mean square). So small a cell describes the lowest band poorly, and overstates a localised mode's participation ratio.", "columns": ["per cent of the modes", "their mean diffusivity in mm²/s", "per cent of the conductivity at 300 K", "their mean participation ratio at Γ", "per cent of the infrared intensity at Γ, by the Born charges of every cell"], "by_wavenumber_per_cm": {"0 to 50": [1.5, 0.941, 5.2, 0.19, 0.1], "50 to 100": [6.9, 0.505, 13.2, 0.22, 0.7], "100 to 150": [9.1, 0.4, 13.4, 0.26, 1.5], "150 to 200": [8.5, 0.352, 10.7, 0.35, 3.3], "200 to 250": [8.0, 0.303, 8.4, 0.38, 6.3], "250 to 300": [8.0, 0.3, 7.9, 0.4, 10.8], "300 to 350": [7.5, 0.316, 7.4, 0.39, 14.6], "350 to 400": [7.3, 0.328, 7.0, 0.38, 11.7], "400 to 450": [7.2, 0.326, 6.4, 0.38, 13.7], "450 to 500": [7.5, 0.31, 5.8, 0.36, 10.4], "500 to 550": [6.7, 0.296, 4.6, 0.33, 7.8], "550 to 600": [5.7, 0.288, 3.4, 0.32, 6.3], "600 to 650": [4.3, 0.283, 2.3, 0.3, 4.6], "650 to 700": [3.1, 0.293, 1.6, 0.29, 2.8], "700 to 750": [3.6, 0.282, 1.6, 0.27, 1.9], "750 to 800": [2.7, 0.23, 0.8, 0.19, 1.4], "800 to 850": [1.6, 0.137, 0.3, 0.09, 1.0], "850 to 900": [0.7, 0.078, 0.1, 0.04, 0.6], "900 to 950": [0.1, 0.17, 0.0, 0.02, 0.3]}}, "dielectric_response": {"method": "Perturbation theory in r²SCAN+rVV10 by our DFT code, on a shifted 2×2×2 mesh, with the ions' part from the harmonic modes at Γ. One soft mode can dominate that part in a cell, so these are medians over every cell.", "known_error": "These weren't themselves checked against measurements. In 356 oxide cells both constants were a median 2% above those of a method in VASP, whose static constant erred by about 25% against measured oxides. That one was 1.6 to 1.8 times too high for five of nine films with much La or Zr, and only 0.4 to 0.6 of the four highest measured constants, those of Nb₂O₅, SrTa₂O₆, LaLuO₃ and a bismuth borate.", "electronic_dielectric_constant": 4.69, "static_dielectric_constant": 22.2, "mean_born_charges_e": {"Hf": 5.13, "O": -2.54, "Ti": 4.85, "Zr": 5.17}}, "notes_on_the_results": {"remarks": ["1 of the 6 melts showed Bragg peaks at first, and ended amorphous only when cooled again, faster."]}, "run_times": ["r²SCAN+rVV10 relaxation, perturbation theory with a field and Allen–Feldman sums in our DFT code, 6 runs (99 to 102 atoms): 620 to 820 s each on 16 vCPUs (AMD EPYC)."]}